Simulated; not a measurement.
{"material": "amorphous Al₄₇Hf₂₇Y₂₀Sc₆ oxide", "family": "amorphous high-κ oxides", "design": {"base": "Al", "second": "Y", "second_percent": 20, "third": "Hf", "third_percent": 27, "fourth": "Sc", "fourth_percent": 6, "nitrogen": 0}, "nominal_atomic_percent": {"Al": 17.84, "Hf": 10.25, "O": 62.05, "Sc": 2.28, "Y": 7.59}, "method": "One cell of this glass, which learned potentials quenched from the melt and DFT then relaxed. One cell's values scatter about the glass's. Springs kept the hot anions from pairing. So fast a quench leaves more disorder than a real glass has, and the composition may really crystallise or unmix. VASP then calculated the cells in r²SCAN+rVV10 at one k-point, without spin. A cell counts as relaxed if no force is over 0.15 eV/Å. A learned potential proposes how the ions follow a strain or a field, and directions in which it slides are pinned. That can leave one cell's modulus a fifth too high. The moduli are Voigt's averages, an upper bound. Neighbours are counted within 1.32 times the cation's usual distance to its three nearest anions, and their means are over the cations. The mean bond length averages each kind of bond's median. The formation energy is from the elements' crystals and molecules, whose runs had their own cutoff and k-meshes, with no correction. The electrons' responses are plain r²SCAN's. The spectrum is of independent electrons on a finer mesh, with the empty bands raised by HSE06's shift. Tauc's line is fitted where α is 30,000 to 200,000 per cm, and no gap is given where it ends well below the cells' lowest transitions. The index is at 633 nm, from ε∞ in a finite field, with that spectrum's dispersion.", "check_against_measurements": {"summary": "Against measurements on dense films and bulk glasses of oxides and oxynitrides, this method's mean error, and its root-mean-square error in a change, were: density 1% low and 5% (45 cases); Young's modulus 18% low and 21% (29 cases); index 1% high and 3% (34 cases); dielectric constant κ 3% low and 37% (76 cases); Tauc gap 13% low and 23% (31 cases, and 1 with no value). Over amorphous materials of all sorts, they were 1% high and 2% for 50 bond lengths, and 1% high and 13% for 53 coordination numbers. No formation energy or thermal conductivity was compared.", "properties": {"density": {"bar": "met", "least_change_taken_as_resolved": "12%"}, "Young's modulus": {"bar": "missed, with an error in a change of 21% (23% among films), against a bar of 11% and 64% for predicting no change", "least_change_taken_as_resolved": "26%"}, "refractive index": {"bar": "missed, with an error in a change of 4.1% among films, against a bar of 3.5% and 19% for predicting no change", "least_change_taken_as_resolved": "7%"}, "dielectric constant κ": {"bar": "missed, with an error in a change of 37% (45% among films), against a bar of 15% and 90% for predicting no change", "least_change_taken_as_resolved": "57%"}, "Tauc gap": {"bar": "missed, with an error in a change of 23%, against a bar of 9% and 39% for predicting no change", "least_change_taken_as_resolved": "26%"}, "mean bond length": {"bar": "missed, with an error in a change of 2.7% among films, against a bar of 2% and 22% for predicting no change", "least_change_taken_as_resolved": "4%"}, "mean coordination number": {"bar": "missed, with an error in a change of 13% (15% among films), against a bar of 10% and 69% for predicting no change", "least_change_taken_as_resolved": "17%"}}}, "atoms_in_the_cell": {"Al": 18, "Hf": 11, "O": 64, "Sc": 2, "Y": 8}, "density_g_per_cm3": 5.722, "youngs_modulus_gpa": 150.301, "mean_coordination": 5.718, "mean_bond_length_angstrom": 2.052, "formation_energy_ev_per_atom": -3.558, "static_dielectric_constant": 20.614, "refractive_index": 1.892, "tauc_gap_ev": 5.812, "bulk_modulus_gpa": 119.137, "shear_modulus_gpa": 58.268, "electronic_dielectric_constant": 3.496, "hse06_gap_between_levels_at_gamma_ev": 5.552, "failures": [], "structure_from_the_learned_potential": {"cubic_cell_side_angstrom": 10.772, "positions_angstrom": {"Al": [[10.184, 8.506, 6.914], [0.873, 6.236, 5.252], [10.114, 4.034, 0.52], [9.414, 6.06, 3.044], [10.42, 1.921, 9.01], [6.725, 6.845, 2.808], [1.562, 1.648, 1.291], [5.773, 3.566, 5.0], [2.542, 9.685, 2.613], [8.518, 6.805, 0.611], [10.271, 8.908, 2.429], [1.62, 9.932, 8.052], [7.965, 8.761, 4.842], [5.544, 1.899, 7.649], [9.518, 1.08, 1.17], [5.908, 5.287, 0.533], [9.873, 2.825, 6.256], [8.265, 0.223, 7.083]], "Hf": [[5.158, 0.198, 5.011], [3.012, 4.542, 6.248], [3.738, 0.33, 10.512], [2.634, 4.262, 10.668], [7.523, 7.424, 8.546], [5.194, 7.178, 6.161], [8.303, 5.773, 5.867], [9.269, 9.979, 9.824], [6.711, 1.998, 10.628], [1.022, 3.53, 3.387], [3.713, 6.21, 3.227]], "O": [[7.871, 5.598, 2.046], [9.077, 9.628, 6.101], [2.374, 10.728, 1.219], [10.027, 4.428, 2.436], [2.671, 8.566, 7.784], [9.031, 9.456, 3.556], [3.583, 10.415, 3.9], [5.29, 0.978, 9.26], [8.794, 8.028, 10.071], [4.191, 9.24, 10.076], [10.752, 9.325, 8.416], [7.646, 9.531, 8.41], [8.87, 1.422, 5.916], [8.775, 2.757, 0.656], [7.883, 0.385, 0.123], [5.367, 3.4, 6.667], [7.22, 7.788, 6.201], [9.699, 9.927, 1.112], [2.125, 2.959, 5.388], [3.022, 7.999, 2.679], [4.374, 4.399, 4.34], [1.751, 5.359, 3.933], [5.691, 2.02, 4.108], [2.397, 2.177, 2.844], [3.051, 3.444, 7.969], [6.88, 5.707, 7.344], [6.186, 3.569, 1.122], [4.181, 5.857, 7.416], [3.236, 6.816, 5.279], [7.011, 6.142, 10.185], [0.909, 9.568, 3.327], [0.555, 7.905, 5.734], [9.026, 0.9, 8.544], [0.303, 2.202, 7.403], [5.313, 6.236, 1.854], [1.833, 5.851, 9.762], [8.127, 7.065, 4.05], [3.073, 2.27, 0.253], [9.309, 4.34, 6.917], [6.533, 2.979, 8.885], [7.324, 8.038, 1.604], [10.675, 3.521, 9.612], [4.196, 0.961, 6.72], [0.095, 1.429, 2.299], [6.545, 0.603, 6.825], [5.542, 6.892, 4.184], [1.442, 10.609, 6.408], [10.015, 7.266, 1.938], [7.33, 4.337, 4.706], [5.383, 0.945, 1.129], [10.046, 5.759, 4.7], [10.316, 2.836, 4.534], [2.404, 0.447, 8.93], [9.348, 7.012, 7.47], [6.623, 9.838, 4.242], [3.272, 4.694, 1.727], [4.53, 5.091, 10.125], [9.628, 5.584, 10.613], [1.016, 3.487, 1.075], [1.28, 5.412, 6.742], [8.398, 1.156, 2.697], [10.7, 0.932, 10.461], [5.537, 7.737, 8.3], [4.7, 9.131, 6.046]], "Sc": [[2.265, 1.754, 7.021], [5.553, 4.661, 8.348]], "Y": [[3.525, 7.225, 9.258], [10.684, 5.39, 8.57], [8.143, 3.316, 2.836], [2.482, 8.955, 5.392], [4.366, 2.736, 2.361], [5.27, 9.843, 8.095], [10.114, 0.518, 4.285], [7.254, 10.115, 2.083]]}}, "structure_relaxed_by_dft": {"cubic_cell_side_angstrom": 10.744, "positions_angstrom": {"Al": [[10.195, 8.497, 6.857], [0.873, 6.154, 5.223], [10.013, 4.038, 0.444], [9.34, 6.047, 3.005], [10.403, 1.933, 8.96], [6.644, 6.87, 2.8], [1.46, 1.584, 1.166], [5.726, 3.562, 5.033], [2.499, 9.691, 2.654], [8.456, 6.828, 0.597], [10.215, 8.905, 2.407], [1.68, 9.821, 8.062], [7.937, 8.769, 4.812], [5.601, 1.907, 7.655], [9.438, 1.087, 1.133], [5.891, 5.277, 0.583], [9.955, 2.858, 6.213], [8.292, 0.25, 7.021]], "Hf": [[5.133, 0.223, 5.024], [3.042, 4.511, 6.431], [3.78, 0.292, 10.569], [2.637, 4.162, 10.44], [7.514, 7.456, 8.464], [5.181, 7.142, 6.18], [8.284, 5.764, 5.814], [9.27, 9.94, 9.77], [6.699, 1.989, 10.614], [0.983, 3.597, 3.126], [3.665, 6.128, 3.24]], "O": [[7.759, 5.606, 1.996], [9.089, 9.624, 6.052], [2.32, 10.635, 1.2], [9.9, 4.406, 2.361], [2.748, 8.473, 7.807], [8.971, 9.462, 3.51], [3.557, 10.457, 3.898], [5.291, 1.009, 9.272], [8.735, 8.021, 10.028], [4.276, 9.182, 10.127], [0.021, 9.248, 8.396], [7.664, 9.535, 8.343], [8.911, 1.474, 5.87], [8.688, 2.753, 0.597], [7.878, 0.38, 0.094], [5.298, 3.429, 6.723], [7.201, 7.803, 6.172], [9.714, 9.923, 1.067], [2.498, 2.846, 5.587], [2.976, 8.008, 2.882], [4.379, 4.395, 4.296], [1.706, 5.361, 3.849], [5.677, 2.033, 4.122], [2.29, 2.14, 2.784], [2.94, 3.482, 8.291], [6.874, 5.733, 7.284], [6.142, 3.552, 1.15], [4.246, 5.81, 7.522], [3.225, 6.676, 5.358], [6.925, 6.083, 10.091], [0.854, 9.592, 3.327], [0.59, 7.831, 5.716], [9.065, 0.871, 8.5], [0.362, 2.183, 7.38], [5.224, 6.263, 1.84], [1.826, 5.841, 9.718], [8.08, 7.058, 4.011], [3.032, 2.198, 0.259], [9.295, 4.347, 6.857], [6.617, 2.956, 8.858], [7.252, 8.036, 1.566], [10.521, 3.557, 9.502], [4.249, 0.932, 6.792], [0.018, 1.49, 2.243], [6.578, 0.634, 6.79], [5.504, 6.868, 4.194], [1.523, 10.521, 6.435], [9.936, 7.264, 1.907], [7.287, 4.326, 4.694], [5.386, 0.909, 1.166], [10.009, 5.744, 4.636], [10.563, 2.847, 4.559], [2.485, 0.341, 8.953], [9.328, 7.023, 7.408], [6.578, 9.827, 4.232], [3.192, 4.62, 1.724], [4.526, 5.037, 10.15], [9.542, 5.608, 10.564], [0.958, 3.489, 0.934], [1.23, 5.291, 6.706], [8.316, 1.183, 2.653], [0.008, 1.01, 10.446], [5.537, 7.75, 8.266], [4.686, 9.102, 6.019]], "Sc": [[2.323, 1.672, 7.124], [5.699, 4.702, 8.446]], "Y": [[3.583, 7.185, 9.327], [10.642, 5.45, 8.544], [7.952, 3.317, 2.758], [2.509, 8.863, 5.347], [4.262, 2.734, 2.398], [5.212, 9.847, 8.08], [10.111, 0.575, 4.219], [7.154, 10.116, 2.076]]}}, "run_times": ["melt and quench on the learned potential PET-MAD-S 1.6 (with VASP's single points, to correct its pressure), 6 runs (100 to 103 atoms): 7,371 to 8,116 s each on 4 vCPUs (AMD EPYC).", "r²SCAN+rVV10 relaxation in VASP, 6 runs (100 to 103 atoms): 302 to 1,085 s each on 16 vCPUs (AMD EPYC, Intel Xeon).", "r²SCAN response to a field in VASP, 4 runs (100 to 103 atoms): 1,606 to 1,889 s each on 16 vCPUs (AMD EPYC).", "r²SCAN+rVV10 force constants in VASP, 4 runs (100 to 103 atoms): 508 to 1,354 s each on 16 vCPUs (AMD EPYC).", "r²SCAN+rVV10 elastic constants in VASP, 6 runs (100 to 103 atoms): 938 to 1,410 s each on 16 vCPUs (AMD EPYC).", "HSE06 levels in VASP, 4 runs (100 to 103 atoms): 232 to 280 s each on 16 vCPUs (AMD EPYC).", "r²SCAN optical spectrum in VASP, 4 runs (100 to 103 atoms): 796 to 813 s each on 16 vCPUs (AMD EPYC)."]}